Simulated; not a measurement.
{"formula": "Ac3Cu2RuO9", "space_group": "C2/m", "property": "Mössbauer parameters", "of": {"nucleus": "99Ru"}, "method": {"name": "r²SCAN", "program": "dft", "known_error": "In our tests its isomer shifts missed 11 measured ones by 0.06 mm/s on average, of a range of 1.9."}, "notes": ["The parameters are for atoms at rest. Velocities are for the γ ray of 89.4 keV. They are calculated without the U, on the structure and in the magnetic order that r²SCAN+U gave. The coupling is eQVzz, for the excited level's tabulated quadrupole moment Q of +231 mb (Stone, IAEA, INDC(NDS)-0833, 2021).", "The hyperfine field rests on the calculated magnetic order, leaves out its orbital and dipolar parts, which can be as large, and isn't given as a value. In our tests on two oxides, with parallel spins, it was 0.9 and 2.9 times the measured one.", "The isomer shift is against Ru metal, from the density at the nucleus by a straight line that is fitted to the measured shifts of 11 sites. Four of those are complex ions, which we calculated in salts of our own choice. We haven't compared this nucleus's calculated couplings with measured ones.", "The gradients are those of the magnetic state, whose order, uneven filling of the orbitals or slight distortion can give a site a gradient or an asymmetry that the structure's symmetry forbids.", "The gradient at Ru depends on how its open d shell is filled, which spin–orbit coupling, left out here, can change. In our tests on four salts of Fe with nearly degenerate d orbitals, the splittings were mostly 1.6 to 3 times too large.", "The remaining notes are on the crystal's structure and ground state.", "The ground state's band edges weren't searched for again with spin–orbit coupling, so its gap with that may be too wide. The ground state's two gaps alone don't show whether spin–orbit coupling has inverted the bands.", "The magnetic orders were compared without spin–orbit coupling, which is strong on Ru, and can change which is lowest.", "r²SCAN+U can choose the wrong magnetic order, or give one to a crystal that really has none.", "With a U, an order of the d orbitals can distort a crystal far more than it really does."], "caution": "The crystal's structure or ground state is in some doubt; see the notes after the results.", "structure": {"cell": {"a": 9.641, "b": 5.74, "c": 6.977, "beta": 92.98}, "sites": [["Cu", "4i", 0.3373, 0, 0.8306], ["Ac", "2a", 0, 0, 0], ["Ac", "4i", 0.3324, 0, 0.3033], ["Ru", "2c", 0, 0, 0.5], ["O", "2b", 0, 0.5, 0], ["O", "4e", 0.25, 0.25, 0], ["O", "4i", 0.1873, 0, 0.6254], ["O", "8j", 0.0568, 0.2367, 0.3223]], "relaxed_in": "r²SCAN+U (U = 3 eV on Cu)", "starting_structure": "a calculated one from the Alexandria database"}, "values": {"sites": {"Ru": {"isomer_shift_mm_per_s": 0.02, "quadrupole_coupling_mm_per_s": 0.25, "Vzz_1e21_V_per_m2": 3.2, "asymmetry": 0.45, "Vzz_axis": "towards a neighbouring O", "contact_hyperfine_field_T": null}}}, "ground_state": {"method": "r²SCAN+U", "program": "dft", "energy_above_hull_meV_per_atom": 14, "magnetic_order": "antiferromagnetic", "kind_of_order_is_decided_in_this_method": false}, "notes_on_the_results": {"notes": ["At Ru the calculation gives a contact hyperfine field of size 49.2 T.", "By Löwdin's projections, Ru's d orbitals hold 6.01 electrons, and dxy + dx²−y² − (dxz + dyz)/2 − dz² is −0.01, with z along the axis of Vzz. These counts move charge from anions to cations, so they compare only between sites with like neighbours, and to about 0.03 electron. A positive imbalance makes Vzz more positive, but uneven p orbitals, which aren't counted, often outweigh it.", "The remaining notes are on the crystal's structure and ground state.", "The crystal's relaxation began in space group P-3m1 with 15 atoms in the primitive cell, and didn't keep that symmetry.", "Against the structure on which the magnetic orders were first compared, the lowest one's relaxation strains the crystal by up to 3.2% and shifts atoms by up to 0.36 Å.", "The magnetic order is in doubt, since the runs that ranked the orders may have filled the orbitals differently.", "The electrons with a U may settle in several states, and this is the lowest that a search found in this cell.", "The crystal comes out as a metal with its U, which suits insulators: a U favours moments, and an order of charges or orbitals that would open a gap can be missed."]}, "run_times": {"this_property": ["r²SCAN single point, 3 runs (30 atoms, spin-polarised): from 53 s (24 k-points) to 5.8 min (240 k-points) on 16 vCPUs (Intel Xeon), summing to 11 min.", "r²SCAN single point with electric field gradients, 2 runs (30 atoms, spin-polarised): 2.5 min (135 k-points) and 3.9 min (288 k-points) on 16 vCPUs (Intel Xeon).", "Together these used 4.5 vCPU-hours."]}}